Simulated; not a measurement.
{"formula": "PuCoGa", "space_group": "P-62m", "property": "a calculation that gave no result", "of": {"calculation": "small strains"}, "method": {"name": "small strains, for the crystal as relaxed in r²SCAN", "program": "The DFT code for the ground state"}, "notes": ["The remaining notes are on the crystal's structure and ground state.", "r²SCAN puts the magnetic metals Cr, Fe and Co too low in energy beside many of their compounds, so one that has been made can seem unstable, most of all where that element is among its competing phases.", "A partly filled 5f shell has several states in r²SCAN, and a calculation can end in one that is up to 0.1 eV per atom above the lowest, with another gap and another ranking of the magnetic orders. In our tests, r²SCAN's volumes for metals with moments on plutonium ran from 6% too small to 10% too large.", "The ground state's moments on plutonium are the spins alone, without the orbital moments that spin–orbit coupling brings. The real moments on plutonium, and their order, may be quite different, and in many such metals they vanish.", "DFT can miss strong correlation in the 5f bands of plutonium, so the real states at the Fermi level may be quite different.", "r²SCAN can give a metal moments that are too large, or that the real one lacks, and can choose the wrong order."], "caution": "The crystal's structure or ground state is in some doubt; see the notes after the results.", "structure": {"cell": {"a": 6.713, "c": 3.989}, "sites": [["Pu", "3f", 0.4196, 0, 0], ["Co", "1a", 0, 0, 0], ["Co", "2d", "1/3", "2/3", 0.5], ["Ga", "3g", 0.7664, 0, 0.5]], "relaxed_in": "r²SCAN", "starting_structure": "a calculated one from the Open Quantum Materials Database"}, "ground_state": {"method": "r²SCAN", "program": "dft", "energy_above_hull_meV_per_atom": 20, "magnetic_order": "ferrimagnetic"}, "notes_on_the_results": {"notes": ["A strained cell's calculation didn't finish.", "The remaining notes are on the crystal's structure and ground state.", "The crystal lies 20 meV per atom above another structure of this formula, one built by analogy with a form of CeCoGa, in space group C2/m.", "A distortion to a lower symmetry strains the crystal by up to 0.8% and shifts atoms by up to 0.06 Å, which is averaged out in the structure that is given."]}, "run_times": {"this_calculation": ["r²SCAN relaxation in a fixed cell for the elastic constants, 5 runs (18 atoms, 7×7×7 k-mesh, spin-polarised): from 49 min (6 steps) to 3.8 h (14 steps) on 16 vCPUs (AMD EPYC), summing to 8.0 h.", "r²SCAN relaxation in a fixed cell for the elastic constants, with its SCF unconverged, 3 runs (18 atoms, 7×7×7 k-mesh, spin-polarised): 16 to 29 min each on 16 vCPUs (AMD EPYC), summing to 62 min.", "r²SCAN relaxation in a fixed cell for the elastic constants, unfinished (18 atoms, 7×7×7 k-mesh, spin-polarised): 5.0 h on 16 vCPUs (AMD EPYC).", "Together these used 224 vCPU-hours."]}}